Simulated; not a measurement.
{"formula": "FeV2S4", "space_group": "C2/m", "property": "surface energy and work function", "of": {"face": "(1 0 0)", "termination": "half a plane of Fe, with S at 1.36 Å beneath it as cut"}, "method": {"name": "r²SCAN on a slab", "program": "dft", "known_error": "In our r²SCAN tests on four faces of Fe and Ni, work functions were 0.25 to 1.0 eV too low, and Fe's mean surface energy matched measurement; other magnets' are untested."}, "notes": ["The slab was started in the crystal's magnetic order, and no other was tried at the face.", "The surface stress is rough: in our test on one face of a metal, it went from 0.8 to 1.9 N/m with the mesh and the thickness.", "The moments are sizes, for each element's outermost atoms, however deep those lie. Each is within a sphere whose radius is about 0.4 of its atom's shortest bond, so a change in that bond at the face changes the value by that alone.", "The cut leaves half of one plane on each side, and a face that ends in a whole plane can have very different values.", "The cut breaks 14.7 Fe–S (2.43 to 2.50 Å) and 4.9 Fe–V (2.97 Å) bonds per nm², for the two new faces together.", "The slab is bare and stoichiometric. A learned potential (PET-OMat) chose its cut and starting positions, from which r²SCAN relaxed it. A reconstruction may have been missed, and no other thickness was tried.", "The remaining notes are on the crystal's structure and ground state.", "r²SCAN can give a metal moments that are too large, or that the real one lacks, and can choose the wrong order."], "caution": "The crystal's structure or ground state is in some doubt; see the notes after the results.", "structure": {"cell": {"a": 12.675, "b": 3.466, "c": 5.897, "beta": 115.96}, "sites": [["Fe", "2a", 0, 0, 0], ["V", "4i", 0.2594, 0, 0.2923], ["S", "4i", 0.119, 0, 0.454], ["S", "4i", 0.3621, 0, 0.0195]], "relaxed_in": "r²SCAN", "starting_structure": "a calculated one from the Materials Project", "slab": {"atoms": 28, "thickness_A": 11.4, "surface_cell": {"a": 6.93, "b": 6.84, "gamma": 59.6}}}, "values": {"surface_energy_J_per_m2": 0.62, "work_function_eV": 4.33, "tensile_surface_stress_averaged_over_directions_N_per_m": -1.4, "outer_atoms_move_out_from_slab_middle_A": {"Fe": -0.69}, "moment_within_spheres_of_topmost_atoms_μB": {"Fe": 3.09, "V": 1.68}, "their_moment_within_spheres_in_the_crystal_μB": {"Fe": 3.34, "V": 1.63}}, "ground_state": {"method": "r²SCAN", "program": "dft", "energy_above_hull_meV_per_atom": 26, "magnetic_order": "ferrimagnetic"}, "notes_on_the_results": {"notes": ["The remaining notes are on the crystal's structure and ground state.", "The ground state's bands, in r²SCAN, touch or overlap only slightly, and that functional can close a real gap."]}, "run_times": {"this_property": ["The learned potential PET-OMat, first guess at the structure, which DFT may not use (7 atoms): 11 s on 4 vCPUs (Intel Xeon).", "The learned potential PET-OMat, screening and relaxations of candidate slabs, 3 runs (at most 96 atoms): from 36 s (1 face) to 2.3 min (15 faces) on 16 vCPUs, summing to 3.6 min.", "r²SCAN relaxation in a fixed cell, 3 runs (spin-polarised, cell with vacuum): from 38 s (14 atoms, 66 k-points, 5 steps) to 1.9 min (28 atoms, 42 k-points, 7 steps) on 16 vCPUs (AMD EPYC), summing to 4.2 min.", "r²SCAN single point, 6 runs (spin-polarised): from 35 s (14 atoms, 144 k-points, cell with vacuum) to 2.1 min (28 atoms, 90 k-points, cell with vacuum) on 16 vCPUs (AMD EPYC), summing to 7.5 min.", "Together these used 4.1 vCPU-hours.", "These runs were for 3 cuts of its faces together."]}}